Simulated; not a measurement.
{"formula": "Ag4(SO4)Te", "space_group": "P2_13", "property": "Seebeck coefficient against doping and temperature", "of": {"carriers": "electrons"}, "method": {"name": "Boltzmann equation at a constant relaxation time, on r²SCAN's bands with spin–orbit coupling", "program": "The DFT code and BoltzTraP2 26.3.1", "known_error": "In our only tests with gaps over 1 eV in r²SCAN, on three oxides and TiCoSb, whose gaps reach 2.2 eV, it fell short of all 14 measured coefficients, typically by a third. Our checks add no k-points between the lines that a note describes, so a value can occasionally be off by several times what they show, above all where many bands cross near an edge, as in a supercell."}, "notes": ["Each mass is that of one parabolic band with as many electrons and the same conductivity or Seebeck coefficient. Those are of the electrons alone, and count the undoped crystal's own among them.", "While one sign of carrier conducts, the coefficient depends on how the relaxation time changes with energy, and not on its length. The second set of values has scattering in proportion to the density of states, which in doped crystals missed measurements by more, nearly always falling short, and sometimes had the wrong sign.", "The highest power factor is sought among the dopings of 10¹⁷ to 10²¹ per cm³ that give the coefficient the carriers' own sign, and leave the Fermi level within 0.5 eV of the gap.", "Doping only moves the Fermi level in the static crystal's bands, which is crude at 10²¹ per cm³. Phonon drag and polarons are left out, and whether the crystal can be so doped or so heated isn't calculated.", "The remaining notes are on the crystal's structure and ground state.", "r²SCAN puts Cu's and Ag's filled d levels too high, so such a compound's gap is typically 0.8 to 1.5 eV too narrow, and can close."], "caution": "Some of these results are doubtful; see the notes after them.", "values": {"net_doping_per_cm3": [1e+18, 1e+19, 1e+20, 1e+21], "seebeck_coefficient_microvolt_per_K": {"300 K": [-356, -171, -50, null], "600 K": [-448, -255, -96, null], "900 K": [-502, -308, -134, null]}, "seebeck_coefficient_with_scattering_by_density_of_states_microvolt_per_K": {"300 K": [-309, -129, -24, null], "600 K": [-395, -203, -52, null], "900 K": [-444, -250, -80, null]}, "conductivity_over_relaxation_time_1e18_per_ohm_m_s": {"300 K": [0.079, 0.77, 6.6, null], "600 K": [0.073, 0.72, 6.4, null], "900 K": [0.068, 0.67, 6.0, null]}, "undoped_seebeck_coefficient_microvolt_per_K": {"900 K": -627}, "undoped_seebeck_coefficient_with_scattering_by_density_of_states_microvolt_per_K": {"900 K": -632}, "undoped_conductivity_over_relaxation_time_1e18_per_ohm_m_s": {"900 K": 0.0079}, "undoped_carriers_of_each_sign_per_cm3": {"900 K": 1.1e+17}, "fermi_level_above_the_conduction_band_bottom_eV": {"300 K": [-0.04, 0.03, 0.2, null], "600 K": [-0.14, -0.01, 0.19, null], "900 K": [-0.26, -0.08, 0.17, null]}, "conductivity_mass_in_electron_masses": {"300 K": [0.36, 0.37, 0.43, null], "600 K": [0.39, 0.39, 0.44, null], "900 K": [0.42, 0.42, 0.47, null]}, "seebeck_mass_in_electron_masses": {"300 K": [0.34, 0.34, 0.36, null], "600 K": [0.35, 0.35, 0.37, null], "900 K": [0.36, 0.36, 0.38, null]}, "highest_power_factor_over_relaxation_time_1e10_W_per_m_K2_s": {"300 K": 2.3, "600 K": 6.3, "900 K": 11}, "doping_at_that_power_factor_per_cm3": {"300 K": 2e+19, "600 K": 5e+19, "900 K": 9e+19}, "seebeck_coefficient_at_that_power_factor_microvolt_per_K": {"300 K": -132, "600 K": -138, "900 K": -144}, "gap_of_these_bands_eV": 1.21}, "structure": {"cell": {"a": 8.741}, "sites": [["Ag", "4a", -0.0093, -0.0093, -0.0093], ["Ag", "12b", 0.0256, 0.0976, 0.2919], ["Te", "4a", 0.6791, 0.6791, 0.6791], ["S", "4a", 0.3737, 0.3737, 0.3737], ["O", "4a", 0.2769, 0.2769, 0.2769], ["O", "12b", 0.0395, 0.5127, 0.7799]], "relaxed_in": "r²SCAN", "starting_structure": "a calculated one from the Materials Project"}, "ground_state": {"method": "r²SCAN", "program": "dft", "energy_above_hull_meV_per_atom": 0, "magnetic_order": "none"}, "notes_on_the_results": {"notes": ["The bands have a gap of 1.21 eV, against a gap of 1.26 eV without spin–orbit coupling.", "Within 0.3 eV of their bottom, the conduction bands have minima at Γ (one valley).", "The sums count the calculated bands' states within 1.2 eV of the band edges, with BoltzTraP2's limit on the Fermi function's argument (fd._FD_XMAX) set to 60. For the second set, our script finds the mean squared velocity at each energy in bins of 0.005 meV, on up to eight randomly shifted k-meshes.", "BoltzTraP2 interpolated the bands from 124 k-points that symmetry leaves distinct, and misses further points near the edges by about 1 meV. The crystal's lattice planes lie up to 8.7 Å apart, so each k-point near a band edge was put on a line of 12 across the zone, at right angles to those planes. As a check, the sums were repeated with lines of half as many, with other random shifts. That changes the given tables of Seebeck coefficients and conductivities by 1% or less, with a coefficient's size taken as at least 86 μV/K and at most 500.", "The undoped values hang on the gap, and the coefficient above all on the assumption that electrons and holes have the same relaxation time. At 300 and 600 K so few carriers cross the gap that they aren't given.", "A null Seebeck coefficient at one doping is where the Fermi level would lie over 0.5 eV beyond the gap, which wasn't calculated.", "The remaining notes are on the crystal's structure and ground state.", "The crystal's relaxation moved far from the starting structure."]}, "run_times": {"this_property": ["r²SCAN+SOC single point with band energies, 4 runs (40 atoms, 3×3×3 k-mesh): from 49 s (bands at 8 k-points) to 9.9 min (bands at 48 k-points) on 16 vCPUs, summing to 16 min.", "r²SCAN+SOC single point with band energies (40 atoms, 3×3×3 k-mesh, bands at 39 k-points): 8 s on one H100 GPU.", "BoltzTraP2, band interpolation and Boltzmann transport, 2 runs (40 atoms, 40 bands): 13 s (124 irreducible k-points) and 17 s (75 irreducible k-points) on 4 vCPUs (AMD EPYC).", "BoltzTraP2, band interpolation and search for valleys (40 atoms, 40 bands, 34 irreducible k-points): 2 s on 4 vCPUs (AMD EPYC).", "Together these used 4.3 vCPU-hours and 8 s of an H100."]}}